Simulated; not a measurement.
{"material": "amorphous P₀.₆Ti₀.₄O₂.₃ on GaN", "family": "amorphous insulators on GaN and silicon carbide", "design": {"channel": "GaN", "host": "P", "guest": "Ti", "share": 0.4, "nitrogen": 0}, "what": "one cell of amorphous P₀.₆Ti₀.₄O₂.₃", "formula": "Ti13O76P20", "method": "Quenched from the melt with the learned potential PET-MAD, which also gave the vibrations, and relaxed with its cell in r²SCAN (our DFT code). The gap with vibrations is from one snapshot, so its difference from the gap at rest is noisy. A gap is at Γ. It passes over one filled level for every 20 anions, and up to as many empty ones that are spread over fewer than ten atoms. The optical permittivity is from r²SCAN in VASP.", "check_against_measurements": {"summary": "Barriers for holes were compared with 18 photoemission values from three groups, mostly of simple oxides on GaN. A change of insulator within one group's values was 0.63 eV off, against 1.03 eV for predicting no change, but among the metal oxides alone it was hardly better than predicting no change. Barriers for electrons failed the same check (1.6 eV off, no better than no change), and oxynitrides, the interface's own dipole and the other properties are unchecked.", "properties": {"barrier for holes": {"bar": "missed, with an error in a change of 0.63 eV, where 0.5 was allowed and predicting no change gives 1.03", "least_change_taken_as_resolved": "0.65 eV"}}, "failed": {"barrier for electrons": "an error in a change of 1.63 eV, against a bar of 0.50 and 1.60 for predicting no change"}}, "known_limit": "Against 12 measured cases on GaN and SiC, ten of this method's conduction edges were within about 0.8 eV, as often high as low. MgO's was about 3 eV too low, and that of an oxide of Al and Ti 1.5 eV too high. So a change in the barrier for electrons between insulators was no better than predicting none.", "caveats": ["By our own rule, a cell is partly crystallised if its cations' strongest Bragg peak is over half a perfect crystal's. Glassy ones have 0.15 to 0.4 of it, and some lie between.", "The hybrid's gaps of these glasses can miss those of real films by about 2 eV either way. Silica's is 9.9 eV against a measured 8.9 (Afanas'ev and Stesmans, 2000), and MgO's barriers on GaN are 2.3 eV for holes and 0.1 for electrons, against a measured 1.2 and 2.8 (Supardan and colleagues, 2019)."], "quench_ps": 14.4, "partly_crystallised": false, "density_g_cm3": 2.167, "optical_permittivity_zz": 2.591, "gap_ev": {"r2scan": 2.838, "hse06": 4.078, "dielectric_dependent_pbe0": 6.226, "dielectric_dependent_pbe0_with_vibrations": 6.253}, "cations": {"P": {"anions_around": 4.0, "median_bond_angstrom": 1.547}, "Ti": {"anions_around": 5.308, "median_bond_angstrom": 1.924}}, "largest_force_left_ev_angstrom": 0.04, "structure_from_learned_potential": {"lattice_angstrom": [[12.343, 0.0, 0.0], [0.0, 12.343, 0.0], [0.0, 0.0, 12.343]], "sites_fractional": [["Ti", 0.745, 0.1923, 0.6966], ["P", 0.7123, 0.1928, 0.9066], ["Ti", 0.7936, 0.4478, 0.9811], ["O", 0.118, 0.1499, 0.2474], ["P", 0.9857, 0.5118, 0.2763], ["O", 0.6263, 0.2239, 0.8161], ["P", 0.2354, 0.1521, 0.7997], ["O", 0.1028, 0.7451, 0.2477], ["O", 0.2267, 0.6329, 0.7736], ["O", 0.8594, 0.4642, 0.8307], ["O", 0.1102, 0.5038, 0.3055], ["Ti", 0.2436, 0.5504, 0.613], ["O", 0.3561, 0.1747, 0.499], ["O", 0.2655, 0.0366, 0.3767], ["O", 0.7681, 0.2927, 0.9484], ["O", 0.6824, 0.1108, 0.2598], ["O", 0.087, 0.0779, 0.0466], ["O", 0.2645, 0.5788, 0.0378], ["P", 0.2809, 0.8107, 0.5954], ["Ti", 0.013, 0.0885, 0.1808], ["P", 0.9129, 0.787, 0.4701], ["P", 0.5391, 0.0694, 0.0124], ["O", 0.5119, 0.1015, 0.1302], ["O", 0.9445, 0.3954, 0.2434], ["O", 0.7128, 0.881, 0.6215], ["O", 0.7911, 0.6964, 0.6739], ["O", 0.4983, 0.4852, 0.1038], ["P", 0.2136, 0.0718, 0.0345], ["Ti", 0.2276, 0.2577, 0.2082], ["O", 0.3152, 0.8338, 0.3567], ["O", 0.2581, 0.4301, 0.6959], ["O", 0.0896, 0.5526, 0.6189], ["O", 0.2565, 0.1828, 0.0813], ["O", 0.8748, 0.49, 0.6259], ["O", 0.4029, 0.7342, 0.7952], ["O", 0.2233, 0.0849, 0.7044], ["O", 0.6082, 0.7161, 0.575], ["O", 0.2654, 0.9764, 0.0805], ["Ti", 0.1663, 0.6128, 0.9363], ["O", 0.353, 0.1981, 0.2886], ["P", 0.6054, 0.4921, 0.7963], ["Ti", 0.9806, 0.5389, 0.5335], ["O", 0.8854, 0.0841, 0.2882], ["O", 0.0321, 0.645, 0.9929], ["O", 0.7873, 0.1245, 0.8354], ["O", 0.1897, 0.3235, 0.3527], ["Ti", 0.5376, 0.1673, 0.2636], ["Ti", 0.4805, 0.6871, 0.664], ["O", 0.151, 0.2458, 0.8221], ["O", 0.6633, 0.497, 0.9041], ["O", 0.2305, 0.7622, 0.9144], ["O", 0.239, 0.0819, 0.9071], ["P", 0.5763, 0.3863, 0.1025], ["O", 0.3504, 0.383, 0.9336], ["O", 0.7079, 0.3915, 0.4773], ["O", 0.6612, 0.1281, 0.0004], ["O", 0.9294, 0.8916, 0.5371], ["O", 0.4678, 0.1432, 0.9383], ["O", 0.2431, 0.8323, 0.7179], ["O", 0.3409, 0.2314, 0.7987], ["O", 0.7809, 0.2138, 0.407], ["O", 0.2382, 0.9119, 0.5333], ["P", 0.6771, 0.2784, 0.4628], ["O", 0.5817, 0.2467, 0.3923], ["O", 0.5171, 0.4066, 0.7904], ["P", 0.9349, 0.6533, 0.0728], ["Ti", 0.3526, 0.4639, 0.0627], ["P", 0.8193, 0.4346, 0.7201], ["O", 0.9816, 0.5783, 0.1726], ["O", 0.5485, 0.3262, 0.9959], ["O", 0.9793, 0.6964, 0.5146], ["O", 0.7527, 0.0147, 0.4226], ["O", 0.8285, 0.0898, 0.6318], ["O", 0.1169, 0.9056, 0.379], ["P", 0.3629, 0.1238, 0.3932], ["Ti", 0.4673, 0.2804, 0.8764], ["P", 0.0511, 0.8444, 0.2829], ["O", 0.8418, 0.5837, 0.0258], ["O", 0.3045, 0.3822, 0.1654], ["O", 0.396, 0.588, 0.6156], ["O", 0.4037, 0.8076, 0.5951], ["O", 0.6945, 0.4575, 0.7076], ["O", 0.8309, 0.3112, 0.7002], ["O", 0.9339, 0.2201, 0.1386], ["O", 0.2355, 0.4876, 0.4692], ["O", 0.5552, 0.3106, 0.1962], ["O", 0.1477, 0.4727, 0.8893], ["P", 0.9814, 0.3325, 0.131], ["P", 0.7227, 0.7553, 0.5975], ["P", 0.2435, 0.9148, 0.4012], ["Ti", 0.2322, 0.3728, 0.8268], ["O", 0.2275, 0.7073, 0.5596], ["O", 0.5454, 0.9561, 0.9825], ["O", 0.9034, 0.7601, 0.11], ["O", 0.9293, 0.3964, 0.0402], ["O", 0.0471, 0.411, 0.4717], ["O", 0.7866, 0.7623, 0.4764], ["P", 0.2805, 0.7431, 0.8045], ["P", 0.1511, 0.4247, 0.4047], ["O", 0.5669, 0.6024, 0.7617], ["O", 0.9245, 0.5526, 0.372], ["P", 0.7777, 0.106, 0.3379], ["O", 0.0186, 0.9353, 0.2083], ["Ti", 0.8048, 0.9748, 0.554], ["O", 0.103, 0.3378, 0.1312], ["O", 0.9369, 0.8161, 0.3506], ["O", 0.6622, 0.217, 0.5752], ["O", 0.4707, 0.0666, 0.3587], ["O", 0.6942, 0.4256, 0.1004]]}, "structure_after_r2scan": {"lattice_angstrom": [[12.023, -0.007, 0.1], [-0.007, 12.832, 0.12], [0.1, 0.12, 12.211]], "sites_fractional": [["Ti", 0.7465, 0.17, 0.7076], ["P", 0.7109, 0.1917, 0.9177], ["Ti", 0.7977, 0.4401, 0.9798], ["O", 0.116, 0.1598, 0.2662], ["P", 0.9728, 0.5226, 0.2797], ["O", 0.6274, 0.2194, 0.8223], ["P", 0.2161, 0.18, 0.8095], ["O", 0.1162, 0.7688, 0.1898], ["O", 0.2326, 0.6394, 0.7683], ["O", 0.8681, 0.4319, 0.8339], ["O", 0.1013, 0.5147, 0.3049], ["Ti", 0.2342, 0.5595, 0.6129], ["O", 0.327, 0.1498, 0.5104], ["O", 0.2708, 0.0265, 0.3593], ["O", 0.7669, 0.2863, 0.96], ["O", 0.6769, 0.1126, 0.2695], ["O", 0.0744, 0.1129, 0.0577], ["O", 0.2683, 0.5891, 0.0481], ["P", 0.3005, 0.8027, 0.58], ["Ti", 0.0081, 0.1035, 0.1982], ["P", 0.9274, 0.7916, 0.4375], ["P", 0.5245, 0.0811, 0.0253], ["O", 0.4974, 0.1155, 0.1431], ["O", 0.9294, 0.4099, 0.2544], ["O", 0.7384, 0.8251, 0.6189], ["O", 0.8215, 0.641, 0.5998], ["O", 0.4974, 0.4845, 0.1081], ["P", 0.2038, 0.1001, 0.0448], ["Ti", 0.2233, 0.2693, 0.2245], ["O", 0.3453, 0.8377, 0.3343], ["O", 0.2455, 0.4428, 0.6995], ["O", 0.0779, 0.574, 0.6199], ["O", 0.2532, 0.2033, 0.0915], ["O", 0.8945, 0.4554, 0.632], ["O", 0.4232, 0.7209, 0.7795], ["O", 0.1904, 0.1206, 0.7137], ["O", 0.6242, 0.6849, 0.54], ["O", 0.2519, 0.0047, 0.0899], ["Ti", 0.1739, 0.6278, 0.9438], ["O", 0.3492, 0.2022, 0.3041], ["P", 0.6136, 0.4758, 0.7881], ["Ti", 0.9604, 0.5585, 0.541], ["O", 0.8797, 0.0684, 0.3023], ["O", 0.0334, 0.6585, 0.9935], ["O", 0.7894, 0.1205, 0.8531], ["O", 0.1813, 0.3409, 0.3636], ["Ti", 0.5327, 0.1771, 0.2753], ["Ti", 0.4955, 0.668, 0.6456], ["O", 0.1356, 0.2729, 0.8404], ["O", 0.6664, 0.4868, 0.8986], ["O", 0.2541, 0.764, 0.9064], ["O", 0.226, 0.1088, 0.9154], ["P", 0.5748, 0.3874, 0.1082], ["O", 0.346, 0.3923, 0.9413], ["O", 0.7244, 0.3741, 0.4868], ["O", 0.6518, 0.1302, 0.0119], ["O", 0.9307, 0.8943, 0.503], ["O", 0.4561, 0.1548, 0.9479], ["O", 0.2675, 0.8284, 0.705], ["O", 0.3292, 0.2484, 0.8033], ["O", 0.7816, 0.1953, 0.4227], ["O", 0.2601, 0.9012, 0.5151], ["P", 0.6821, 0.2684, 0.4762], ["O", 0.5823, 0.2481, 0.4052], ["O", 0.5147, 0.4014, 0.7894], ["P", 0.9253, 0.6527, 0.0658], ["Ti", 0.3485, 0.4701, 0.0709], ["P", 0.8317, 0.4003, 0.7217], ["O", 0.9711, 0.5852, 0.1723], ["O", 0.5448, 0.3293, 0.0026], ["O", 0.9978, 0.709, 0.4873], ["O", 0.7337, 0.005, 0.4339], ["O", 0.8067, 0.0493, 0.6489], ["O", 0.1364, 0.8849, 0.3585], ["P", 0.3539, 0.1172, 0.4003], ["Ti", 0.4589, 0.2872, 0.8841], ["P", 0.0676, 0.8536, 0.2505], ["O", 0.8467, 0.575, 0.0103], ["O", 0.3024, 0.3892, 0.1773], ["O", 0.3983, 0.5814, 0.6081], ["O", 0.4258, 0.7912, 0.5745], ["O", 0.7036, 0.424, 0.709], ["O", 0.8421, 0.2814, 0.7048], ["O", 0.9199, 0.2321, 0.175], ["O", 0.2299, 0.502, 0.4688], ["O", 0.5525, 0.3158, 0.206], ["O", 0.1472, 0.4944, 0.8993], ["P", 0.9711, 0.338, 0.1528], ["P", 0.7421, 0.7199, 0.5548], ["P", 0.2634, 0.9068, 0.381], ["Ti", 0.2236, 0.3919, 0.8359], ["O", 0.2357, 0.708, 0.5498], ["O", 0.5237, 0.9716, 0.9987], ["O", 0.877, 0.7509, 0.0986], ["O", 0.9272, 0.3914, 0.0512], ["O", 0.0348, 0.4339, 0.4776], ["O", 0.7974, 0.7605, 0.4382], ["P", 0.2989, 0.7396, 0.7938], ["P", 0.1409, 0.4413, 0.4092], ["O", 0.587, 0.581, 0.7376], ["O", 0.9082, 0.5647, 0.3741], ["P", 0.769, 0.0952, 0.3513], ["O", 0.0323, 0.9553, 0.1992], ["Ti", 0.7971, 0.9481, 0.5565], ["O", 0.0958, 0.3419, 0.1528], ["O", 0.9525, 0.8153, 0.3161], ["O", 0.6609, 0.2093, 0.5901], ["O", 0.4719, 0.0744, 0.373], ["O", 0.6956, 0.4244, 0.1031]]}, "run_times": ["r²SCAN and HSE06 on the channel's crystal in our DFT code (4 atoms): 11 s on 16 vCPUs (Intel Xeon).", "melt, quench and vibrations of the glass with PET-MAD, 6 runs (109 atoms): 1,399 to 1,584 s each on 4 vCPUs (AMD EPYC, Intel Xeon).", "r²SCAN relaxation of the glass in our DFT code, 6 runs (109 atoms): 301 to 1,093 s each on 16 vCPUs (AMD EPYC, Intel Xeon).", "levels of the glass in our DFT code, once with HSE06 and twice with dielectric-dependent PBE0, 6 runs (109 atoms): 375 to 1,435 s each on 16 vCPUs (AMD EPYC, Intel Xeon).", "melt and quench of the insulator on the channel with PET-MAD, 10 runs (286 atoms): 1,087 to 2,784 s each on 16 vCPUs (AMD EPYC, Intel Xeon).", "r²SCAN relaxation of the stack in our DFT code, 10 runs (376 atoms): 444 to 765 s each on 16 vCPUs (AMD EPYC, Intel Xeon)."]}